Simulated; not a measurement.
{"title": "A matched pair for the selective deposition of HfO₂: Hf(MeCp)₂Me₂, with no inhibitor, on oxidised Co and on SiO₂", "precursor": "Hf(MeCp)₂Me₂ [dimethylbis(methylcyclopentadienyl)hafnium]", "series": ["Selective deposition: Hf(MeCp)₂Me₂ [dimethylbis(methylcyclopentadienyl)hafnium], with no inhibitor, on two surfaces. The first is each member in turn, and the second is amorphous SiO₂ with 4.1 OH per nm²", "Selective deposition: each precursor, with no inhibitor, on two surfaces. The first is wurtzite CoO(0001) with 5.7 bridging OH per nm² (a model of cobalt's native oxide), and the second is amorphous SiO₂ with 4.1 OH per nm²"], "method": "Plane-wave PAW DFT, on periodic slabs. Learned potentials quenched any glass and proposed the poses and paths, and r²SCAN+rVV10 refined the lowest, so it gives the structures, bond lengths and charges. The other functionals' energies are single points on those structures, with hybrids only where the slab has a gap. A lower pose or path may exist, and only a few sorts of first reaction were searched.", "known_errors": "Such calculations failed our test of whether they predict a measured selectivity. A kinetic rule, which we fixed beforehand, turned their energies into a call of growth on one surface, on the other, or with no selectivity. It was right for 22 of 50 published cases (44%), where always saying “no selectivity” is right for 25. Of the 25 selective cases it got 6 and had 3 backwards, and it called 9 of the other 25 selective. Where all the functionals agreed it was right for 19 of 38. On 24 further cases it got 11, as does that same guess. This tests the slabs, the energies and that rule together, and says nothing of any one energy's accuracy. The simpler comparisons of rates that are given here weren't tested themselves, and neither they nor the methods' agreement should be read as a forecast of whether or where a film grows. Each surface is one small, ideal patch, which is taken to stay as it is. A rate is that of the most reactive site that was found, however scarce, so a face with few such sites can seem as reactive as one with many. Steps, grain boundaries, dirt, later reactions, the precursor's decomposition in the gas and the growth of nuclei are left out, so a ratio of first steps' rates isn't a film's selectivity. This method's transition states missed our check against measurements: r²SCAN+rVV10 put 18 of 19, mostly of small molecules on silicon and metals, lower against the gas than experiments do, and was off by 0.38 eV on average (76% of their mean size, or 3.7 decades in a rate at 250 °C), and rev-vdW-DF2 by 0.30 eV (59%). A second check judged r²SCAN+rVV10's mean errors by pass marks that we fixed beforehand. Its measurements are mostly of small molecules, and its desorptions mostly of weakly bound ones, near 200 K. The 55 free-energy barriers to desorption from metals were 22% off, mostly too high, which passes, but is no better than guessing one value for all (rev-vdW-DF2 was 30% off, mostly too low, and misses). Without Au and Ag r²SCAN+rVV10's error is 32%, which would miss. The 31 on bare oxides and graphite were 18% off, which passes (rev-vdW-DF2 was 29% off, and misses). The 20 prefactors of desorption were 1.5 decades off, mostly too high, which only just passes, but is no better than guessing one value for all. The 16 free-energy barriers to a first reaction on metals were 26% off, mostly too low, which misses (rev-vdW-DF2 was 26% off, mostly too low, and misses). The 14 free-energy barriers to a layer's decomposition on metals were 51% off, mostly too high, which misses, and is no better than guessing one value for all (rev-vdW-DF2 was 50% off, and misses). The worst was four times too high, in a perfect layer that left its fragments no free site, and 3 more layers gave no value. The 10 chances that a precursor reacts at a collision were 4.2 decades off, too high in 8, which misses, and is no better than guessing one value for all (rev-vdW-DF2 was 4.0 decades off, too high in 8, and misses). About half of those references are our estimates from the dose that saturates a face, whereas the calculation is for its best site. The 12 chances that H₂ or CH₄ reacts at a collision with a metal were 1.6 decades off, too high in 12, which passes (rev-vdW-DF2 was 1.0 decades off, too high in 10, and passes). The 43 full layers' densities were 27% off, which misses. On metals the outcome was right for 42 of 43 molecules that react on heating, and 18 of 27 that leave whole, which misses. Another 5 of its slowest cases hadn't ended. No rate was checked for a precursor of Mo, Ru or Hf, on a native oxide, or for any precursor on a layer. On the cobalt oxide, rev-vdW-DF2 and optB88-vdW nearly close the slab's gap (to 0.1 and 0.2 eV, against 0.9 in r²SCAN+rVV10 and 2.6 in HSE06-D3(BJ)), so their values there deserve less trust. For two layers' loss by heat they put the products 0.4 to 1.1 eV (18 to 36%) below r²SCAN+rVV10's, where HSE06-D3(BJ) put them 0.3 eV above. The SiO₂ slab isn't in its lowest form. The values here count from the slab as it was prepared, unless they say otherwise.", "definitions": "Energies are electronic ones, in eV, with no zero-point term. A binding energy, a top and a reaction energy count from the surface and the molecule apart, and are negative where they lie lower. A reaction's top is its highest saddle, or what stands in for one, and its products may lie higher still. Its barrier is that top above the whole molecule's bound state, as it's given. No barrier was searched between that state and the gas or a path's start, so the desorption barrier is taken as the binding's size. A reaction's values are those of the site where its path was followed, and its product may lie lower at another. A table of the fastest reaction's rates takes each method's own fastest at each temperature. A star marks what is bound to the surface, and ·H a molecule or ligand that has taken up a hydrogen.", "rates": {"about": "Rates are by transition-state theory, from each named method's energies on r²SCAN+rVV10's structures, with a value for each temperature. The spread is the range of the methods' logarithms. rev-vdW-DF2 and optB88-vdW are close kin, so their agreement shows little. Gases are ideal, with their translation, rigid rotation, symmetry number and spin. Calculated vibrations are r²SCAN+rVV10's harmonic ones, of the whole molecule and of the surface's light atoms that it engages. A small imaginary one counts as real, and any under 50 cm⁻¹ is raised to that. Estimated vibrations come from a rule of ours, which turns a gas's rigid motions into soft vibrations and is fitted to calculated ones, so their prefactors are only typical ones. On 919 calculated states, most of them outside that fit, it misses the free energy's thermal part by 12% on average (about 13-fold in a rate at 280 °C), and by far more with bulky ligands, so it's shifted to match a like calculated state where there is one. Every site is taken to cover 0.2 nm², to match the calculated one, to ignore its neighbours and to trap each molecule that strikes it while it's empty. Desorption follows from that by detailed balance. “At once” marks a constant over kT/h, about 10¹³ s⁻¹, where this theory fails and no spread is given. A reaction's rate is how fast an unreacted site is converted for good, if that were its only reaction. A product can fall back until its by-product leaves, or until a further step uses it up, which is assumed to take a second. Only the time that a site spends unreacted is counted, so a rate can exceed that step's. The rate includes the wait for a molecule, so it can't exceed the collisions, and methods that all reach that limit may still differ on the barrier. Tunnelling, other conformers and a weakly bound molecule's free gliding are left out, so the spread isn't the whole error. These are single steps on an ideal face, and not rates of growth.", "celsius": [150, 250, 350], "pressures_Pa": {"precursor": 10}}, "surfaces": {"oxidised Co": {"is": "wurtzite CoO(0001) with 5.7 bridging OH per nm² (a model of cobalt's native oxide)", "note": "A real native oxide is disordered, has the metal beneath it, and is closer to Co(OH)₂ and rock-salt CoO, whose Co has six bonds. Wurtzite stands in for those because a rock-salt slab had several orbital states within about 0.1 eV, between which repeated runs differed. No Hubbard U is applied to Co.", "slab's_band_edges_from_the_vacuum_eV": {"r²SCAN+rVV10": {"highest_filled": -4.19, "lowest_empty": -3.25}, "HSE06-D3(BJ)": {"highest_filled": -5.26, "lowest_empty": -2.65}}}, "SiO₂": {"is": "amorphous SiO₂ with 4.1 OH per nm²", "note": "This is one patch of 1.5 nm² of one glass, whose sites differ from each other and from other patches'. It has strained small rings, and hollows about 5 Å deep.", "slab's_band_edges_from_the_vacuum_eV": {"r²SCAN+rVV10": {"highest_filled": -8.15, "lowest_empty": -1.93}, "HSE06-D3(BJ)": {"highest_filled": -9.09, "lowest_empty": -1.75}}}}, "precursor_on_the_clean_surfaces": {"oxidised Co": {"cell": "1.40 nm², 120 atoms before the gas, 1×1 k-points and 540 eV", "whole_molecule": {"shortest_distances_Å": {"its C to the face's H": 2.28}, "bader_charge_of_the_bound_molecule_e": -0.01, "binding_energy_eV": {"r²SCAN+rVV10": -0.97, "rev-vdW-DF2": -0.75, "optB88-vdW": -1.04, "HSE06-D3(BJ)": -1.0, "spread": "0.29 eV (30%)"}, "vibrations": "calculated", "desorption": {"log10_prefactor_per_second_at_250_C": 17.5, "log10_rate_constant_per_second": {"r²SCAN+rVV10": [7.1, 9.1, 10.5], "rev-vdW-DF2": [9.8, 11.3, 12.3], "optB88-vdW": [6.3, 8.4, 9.9], "HSE06-D3(BJ)": [6.8, 8.9, 10.3], "spread": [3.5, 2.9, 2.4]}}}, "fastest_reaction_by_r²SCAN+rVV10_at_250_C": {"equation": "O–H* + Hf(MeCp)₂Me₂ → O–Hf(MeCp)₂Me* + CH₄ (one of its paths)", "sort": "exchange of its Me with the face's O–H", "lengths_at_its_top_Å": {"O–H, parting": 1.17, "Hf–C, parting": 2.63, "H–C, forming": 1.43, "Hf–O, forming": 2.1}, "reaction_energy_with_the_by_product_in_the_gas_eV": {"r²SCAN+rVV10": -2.53, "rev-vdW-DF2": -2.22, "optB88-vdW": -2.55, "HSE06-D3(BJ)": -2.49, "spread": "0.33 eV (13%)"}, "vibrations": "calculated", "log10_prefactor_per_second_at_250_C": 11.4}, "other_reactions": [{"equation": "Hf(MeCp)₂Me₂ → Hf(MeCp)₂Me* + Me*", "doubts": ["Some of these results are doubtful; see the notes after them."], "r²SCAN+rVV10": {"reaction_energy_eV": -1.87}, "notes_on_the_results": {"doubts": ["Another proposed path, which might be lower, came to nothing in DFT.", "Its saddle is very loose, or another motion's.", "Its reaction energy is that of a lower form of the product, to which no way was calculated."]}}, {"equation": "O–H* + Hf(MeCp)₂Me₂ → O–Hf(MeCp)₂Me* + CH₄ (one of its paths)", "r²SCAN+rVV10": {"reaction_energy_with_the_by_product_in_the_gas_eV": -1.95, "the_same_with_the_product_settled_to_a_lower_form_which_the_rates_do_not_use_eV": -2.22}}, {"equation": "O–H* + Hf(MeCp)₂Me₂ → O–Hf(MeCp)Me₂* + MeCpH", "r²SCAN+rVV10": {"reaction_energy_with_the_by_product_in_the_gas_eV": 0.06, "the_same_with_the_product_settled_to_a_lower_form_which_the_rates_do_not_use_eV": -0.34}}, {"equation": "Hf(MeCp)₂Me₂ → C₁₄H₁₉Hf* + H*, by C–H scission, and then H₂O leaves to the gas, taking the face's OH with it", "no_result": "DFT followed it, but its top, its product or its rate was unsound, so its values are left out. As calculated it wasn't clearly faster than those that are given, though it might be."}]}}, "comparison": {"about": "These are calculated steps on ideal slabs, and no forecast of whether or where a film grows, even where the methods agree. A rule that we built on such steps called 22 of 50 published cases of selective deposition rightly (44%), where always saying “no selectivity” gets 25. What follows comes from the same states as the rates above. The precursor's uptake is how often an empty site gains it for at least a second. Where the bound molecule stays that long, every collision is assumed to count, less any that a calculated saddle before that state turns back. Otherwise it's the collisions times the chance of its likeliest reaction that leaves its central atom there. It has a range where a product can fall back or carry that atom off, or where the whole molecule, if it ignored its neighbours, would fill most sites but leaves within a second, as the further step that uses that state up takes a second or no time. Where r²SCAN+rVV10 has a by-product leave within that second, its calculated exit is the further step, and gives no range.", "log10_of_the_precursor's_uptake_on_oxidised Co_over_that_on_SiO₂": {"r²SCAN+rVV10": [0.5, 0.6, 0.5], "rev-vdW-DF2": [0.6, 0.5, 0.4], "optB88-vdW": [0.0, -0.1, -0.2], "HSE06-D3(BJ)": [-0.3, -0.4, -0.4], "spread": [0.9, 1.0, 0.9]}, "at_250_C": "By r²SCAN+rVV10, on oxidised Co the precursor is taken up by reacting (O–H* + Hf(MeCp)₂Me₂ → O–Hf(MeCp)₂Me* + CH₄ (one of its paths)), at about 10^3 s⁻¹. On SiO₂ the precursor is taken up by reacting (O–H* + Hf(MeCp)₂Me₂ → O–Hf(MeCp)₂Me* + CH₄), at about 10^2 s⁻¹. Its calculated uptake is within tenfold on the two by all 4 methods. It's over 1 s⁻¹ on both by all 4 methods."}, "run_times": {"about": "Measured hours of all the calculations that this pair draws on, most of which other records share. A card is a GPU.", "programs": ["dft", "dft", "PET-MAD-S 1.6.0", "PET-OMat-S 1.0.0", "dft-python", "simple-dftd3 1.7"], "r²SCAN+rVV10": {"core_hours": 3045.64, "card_hours": 0.21}, "rev-vdW-DF2": {"core_hours": 74.78}, "optB88-vdW": {"core_hours": 76.5}, "HSE06-D3(BJ)": {"core_hours": 403.48, "card_hours": 0.06}, "ωB97M-V": {"core_hours": 5.69, "card_hours": 0.12}, "searches, and other runs": {"core_hours": 326.17, "card_hours": 0.25}}}